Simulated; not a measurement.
{"formula": "La2Au3Sb", "space_group": "Pmm2", "property": "Bader charges", "method": {"name": "r²SCAN, with Bader's analysis of the density", "program": "our DFT code", "known_error": "In our tests on over 100 crystals, our DFT code's and VASP's mean charges of an element differed by 0.01 e in the median, and by about 0.3 e at most, in perchlorates, where our DFT code's match a calculation with all the electrons."}, "notes": ["Sites are numbered by element in the order of the structure's list, and are given only where an element's atoms differ by 0.05 e or more.", "A Bader charge is not an oxidation state: in a salt it's usually smaller, and in an alloy it also counts how the atoms share the space.", "Our own script averages the atoms' charges, and gives any maximum of the density on a bond between two like atoms of a non-metal or metalloid to those atoms.", "Electrons between the atoms, as in an electride, count as an atom's unless the density has a maximum there.", "The values leave out spin–orbit coupling."], "values": {"mean_charges_e": {"La": 1.68, "Au": -0.92, "Sb": -0.6}, "charges_of_unlike_sites_e": {"La1": 1.65, "La2": 1.71, "Au1": -0.87, "Au2": -0.96, "Au3": -0.93}, "mean_basin_volumes_Å3": {"La": 22.5, "Au": 26.8, "Sb": 29.1}}, "structure": {"cell": {"a": 3.999, "b": 4.605, "c": 8.398}, "sites": [["La", "1a", 0, 0, 0], ["La", "1b", 0, 0.5, 0.4807], ["Au", "1c", 0.5, 0, 0.3262], ["Au", "1c", 0.5, 0, 0.6497], ["Au", "1d", 0.5, 0.5, 0.1552], ["Sb", "1d", 0.5, 0.5, 0.8247]], "relaxed_in": "r²SCAN", "starting_structure": "a calculated one from the Materials Project"}, "ground_state": {"method": "r²SCAN", "program": "our DFT code", "energy_above_hull_meV_per_atom": 65, "magnetic_order": "none"}, "notes_on_the_results": {"notes": ["The remaining notes are on the crystal's structure and ground state.", "Another structure of this formula, one from Alexandria in space group Fmmm, lies 29 meV per atom below the crystal."]}, "run_times": {"this_property": ["Our DFT code, r²SCAN single point with Bader charges (6 atoms, 576 k-points): 33 s on 4 vCPUs (AMD EPYC)."]}}